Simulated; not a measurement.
{"formula": "CsReCl6", "space_group": "R-3", "property": "plasma frequency and Fermi velocity", "method": {"name": "r²SCAN+rVV10", "program": "The DFT code and BoltzTraP2 26.3.1", "known_error": "In our tests on 28 metals, its plasma frequencies missed the measured ones by 13% in the median and were mostly too high, most of all in the magnets Fe and FeSn, at 1.7 and 2.6 times the measured."}, "notes": ["BoltzTraP2 interpolated the bands from 426 irreducible k-points. The sums over the Fermi surface are at 300 K, without spin–orbit coupling. The plasma frequency is Drude's, unscreened. All electrons are taken to have one mean free path λ, which isn't calculated. Correlations that make electrons heavier are left out.", "These are the figures of the magnetic order that is given, and can change much with that order.", "The remaining notes are on the crystal's structure and ground state.", "Without a U, r²SCAN+rVV10 can turn an insulating oxide or halide with moments into a metal.", "The magnetic orders were compared without spin–orbit coupling, which is strong on Re, and can change which is lowest.", "r²SCAN+rVV10 can give a metal moments that are too large, or that the real one lacks, and can choose the wrong order."], "caution": "The crystal's structure or ground state is in some doubt; see the notes after the results.", "values": {"plasma_frequency_eV": 0.87, "rms_fermi_velocity_1e5_m_per_s": 1.36, "resistivity_times_mean_free_path_1e-16_ohm_m2": 94.0, "lowest_plasma_frequency_eV": 0.69, "highest_plasma_frequency_eV": 0.95, "resistivity_times_mean_free_path_along_best_axis_1e-16_ohm_m2": 81.3, "resistivity_times_mean_free_path_along_worst_axis_1e-16_ohm_m2": 136, "spin_polarisation_of_current_percent": 100}, "structure": {"cell": {"a": 9.246, "c": 8.751}, "sites": [["Cs", "3a", 0, 0, 0], ["Re", "3b", 0, 0, 0.5], ["Cl", "18f", 0.046, 0.2235, 0.6531]], "relaxed_in": "r²SCAN+rVV10", "starting_structure": "a calculated one, made by putting other elements into a structure from the Materials Project or the Crystallography Open Database and relaxing it with the learned potential PET-OMat"}, "ground_state": {"method": "r²SCAN+rVV10", "program": "dft", "energy_above_hull_meV_per_atom": 6, "magnetic_order": "ferromagnetic"}, "notes_on_the_results": {"notes": ["The plasma frequency is 0.95 eV in the ab plane and 0.69 along c, with a root mean square of 0.87.", "The resistivity times λ is 81.3 × 10⁻¹⁶ Ω m² in the ab plane and 136 along c, with a harmonic mean of 94.0.", "The mean plasma frequency is 0.87 eV for the majority spin and 0.00 eV for the minority spin, which add in squares. In these sums the two spins have 0.43 and 0.00 states per eV and atom. With one relaxation time, the current's spin polarisation is 100%, in favour of the majority spin.", "The remaining notes are on the crystal's structure and ground state.", "The Re ions lie on a symmetry axis and, by a rough count from the net moment, may have their d level partly filled. Uniform strains that split it led to no clearly lower state, but no run started from a Jahn–Teller distortion that alternates from ion to ion. So r²SCAN+rVV10 could have missed a gap that needs such a distortion, or an order of the orbitals or charges.", "Spin–orbit coupling takes the ground state's density of states at the Fermi level from 0.48 to 0.35 per eV per atom."]}, "run_times": {"this_property": ["r²SCAN+rVV10 single point with band energies, 5 runs (8 atoms, 8×8×8 k-mesh, spin-polarised): from 20 s (bands at 59 k-points) to 36 s (bands at 320 k-points) on 16 vCPUs (Intel Xeon), summing to 2.1 min.", "BoltzTraP2, band interpolation and Boltzmann transport, 3 runs (8 atoms, 3 bands): from 2 s (59 irreducible k-points) to 3 s (426 irreducible k-points) on 4 vCPUs, summing to 7 s.", "Together these used 34 vCPU-minutes."]}}